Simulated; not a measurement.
{"formula": "LaNiCuGa", "space_group": "R3m", "property": "orbital make-up of the electronic states", "method": {"name": "r²SCAN, with Löwdin's projections of the states", "program": "our DFT code", "known_error": "In our tests on 61 crystals, our DFT code and VASP agreed within 0.05 eV on a centre and 1 point on a share nine times in ten, but another choice of orbitals often changes a share by 10 to 60% of itself, and typically moves a centre by 0.1 eV, or by 0.3 for an early metal's d and 0.7 for a metal's p."}, "notes": ["Our DFT code projects the states on free atoms' orbitals, made orthogonal by Löwdin's method, and our own script averages over energy, so counts and shares are approximate.", "A shell's centre is the mean energy of the middle 80% of its filled states, over all its element's atoms, and its marks are the means around their 10% and 90% points. Its count includes its share of the bonds, so a formally empty shell has one too.", "Energies are from the Fermi level, and states are counted down to −12 eV, or −17 for La 5d, Ga 4s and Ga 4p. A shell may have gaps between its marks, so its centre is a mean and needn't be a level. Weight in a distant band can pull a mark far out, and the centre too.", "Densities of states are of both spins, and are converged to about 5%, except beside narrow peaks and in dips. Those at the Fermi level are averaged over about 0.1 eV, so beside a steep edge they take in its tail.", "The rest of the states lies in shells that aren't named, such as most elements' outer s, or in no orbital, as between the atoms. Most metals' empty p shells aren't projected on, so their neighbours' counts and shares take in part of that weight.", "The d shell of La is wide enough to take in part of the neighbours' states, so its weight in the filled states and at the Fermi level can be too high.", "The f shell of La is empty in the free atom, so its count is mixed in from other states, and its weight in the filled states and at the Fermi level depends much on the projection."], "structure": {"cell": {"a": 4.219, "c": 14.728}, "sites": [["La", "3a", 0, 0, 0], ["Ni", "3a", 0, 0, 0.1905], ["Cu", "3a", 0, 0, 0.8035], ["Ga", "3a", 0, 0, 0.5126]], "relaxed_in": "r²SCAN", "starting_structure": "a calculated one from the Alexandria database"}, "values": {"filled_shells": {"La 5d": {"electrons_per_atom": 2.2, "centre_eV": -2.27, "lower_mark_eV": -6.0, "upper_mark_eV": -0.2}, "La 4f": {"electrons_per_atom": 0.2, "centre_eV": -1.79, "lower_mark_eV": -4.1, "upper_mark_eV": -0.2}, "Ni 3d": {"electrons_per_atom": 8.9, "centre_eV": -1.84, "lower_mark_eV": -3.1, "upper_mark_eV": -1.0}, "Cu 3d": {"electrons_per_atom": 9.7, "centre_eV": -3.44, "lower_mark_eV": -4.1, "upper_mark_eV": -2.2}, "Ga 4s": {"electrons_per_atom": 1.2, "centre_eV": -7.02, "lower_mark_eV": -8.3, "upper_mark_eV": -3.1}, "Ga 4p": {"electrons_per_atom": 2.6, "centre_eV": -2.72, "lower_mark_eV": -5.0, "upper_mark_eV": -0.4}}, "states_at_the_fermi_level_per_eV_per_atom": 0.66, "mean_states_per_eV_per_atom_in_ranges_from_the_fermi_level": {"−1.5 to 0 eV": 0.74, "−0.3 to 0 eV": 0.77, "0 to 0.3 eV": 0.56, "0 to 1.5 eV": 0.67}, "shares_at_the_fermi_level_percent": {"La 5d": 35, "Ni 3d": 24, "Ga 4p": 22, "Cu 3d": 5, "La 4f": 3, "Ga 4s": 1, "the rest": 10}, "states_at_the_fermi_level_per_eV_per_atom_of_its_element": {"La 5d": 0.93, "La 4f": 0.079, "Ni 3d": 0.64, "Cu 3d": 0.13, "Ga 4s": 0.026, "Ga 4p": 0.59}}, "ground_state": {"method": "r²SCAN", "program": "our DFT code", "energy_above_hull_meV_per_atom": 42, "magnetic_order": "none"}, "notes_on_the_results": {"notes": ["Within 1.5 eV of the Fermi level the density of states, per eV and atom and averaged over about 0.1 eV, is highest (2.07) at the lower end of that range. Within 1.5 eV of the Fermi level it is lowest (0.47) at −0.60 eV."]}, "run_times": {"this_property": ["Our DFT code, r²SCAN single point with density of states (4 atoms, 10×10×10 k-mesh, 19×19×19 k-mesh for the density of states): 20 s on 16 vCPUs (AMD EPYC)."]}}